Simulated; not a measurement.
{"formula": "AuIn3O6", "space_group": "P-1", "property": "elastic stiffness", "method": {"name": "r²SCAN, from the stresses under strains of about 1% with the atoms relaxed, at 0 K", "program": "dft", "known_error": "In our tests of r²SCAN on semiconductors and insulators without moments, the bulk modulus was typically 6% from the measured one (167 crystals), and the shear modulus 4%, mostly too high (57)."}, "notes": ["The constants are the independent ones, in Voigt's notation, with x along a and y in the plane of a and b.", "The first three moduli are a polycrystal's, as Hill's means of Reuss's and Voigt's bounds, and they give the sound speeds and the Debye temperature. The hydrostatic bulk modulus is a single crystal's, in the limit of zero pressure. The minimum conductivity is Cahill's estimate of what vibrations alone would carry in the same solid fully disordered, at high temperature, and isn't the crystal's.", "An elastically stable crystal can still have unstable vibrations.", "The values leave out spin–orbit coupling.", "The remaining notes are on the crystal's structure and ground state.", "The gap of an oxide of Zn, Cd, In or tetravalent Sn in r²SCAN is often half the real one."], "structure": {"cell": {"a": 3.348, "b": 5.414, "c": 6.964, "alpha": 88.53, "beta": 78.33, "gamma": 89.06}, "sites": [["Au", "1a", 0, 0, 0], ["In", "1b", 0, 0, 0.5], ["In", "2i", 0.3833, 0.5277, 0.7626], ["O", "2i", 0.1162, 0.1949, 0.2223], ["O", "2i", 0.1775, 0.6717, 0.0938], ["O", "2i", 0.4715, 0.255, 0.5409]], "relaxed_in": "r²SCAN", "starting_structure": "a calculated one, made by putting other elements into a structure from the Materials Project or the Crystallography Open Database and relaxing it with the learned potential PET-OMat"}, "values": {"bulk_modulus_GPa": 171, "shear_modulus_GPa": 62.0, "young_modulus_GPa": 166, "poisson_ratio": 0.34, "elastically_stable": true, "elastic_constants_GPa": {"C11": 243, "C12": 111, "C13": 131, "C22": 370, "C23": 126, "C33": 237, "C44": 56.3, "C55": 85.4, "C66": 38.9, "C14": 9.3, "C15": 6.4, "C16": -4.6, "C24": -14.8, "C25": 13.4, "C26": -20.6, "C34": 9.6, "C35": 35.0, "C36": 1.2, "C45": 1.5, "C46": -7.0, "C56": -3.0}, "density_g_per_cm3": 8.56, "hydrostatic_bulk_modulus_GPa": 166, "bulk_modulus_bounds_GPa": [166, 176], "shear_modulus_bounds_GPa": [55.7, 68.2], "universal_anisotropy_index": 1.2, "bulk_over_shear_modulus": 2.76, "young_moduli_along_x_y_z_GPa": [162, 271, 139], "linear_compressibilities_along_x_y_z_per_TPa": [2.24, 1.24, 2.54], "longitudinal_sound_speed_km_per_s": 5.44, "transverse_sound_speed_km_per_s": 2.69, "mean_sound_speed_km_per_s": 3.02, "debye_temperature_K": 389, "minimum_lattice_thermal_conductivity_W_per_m_K": 1.1}, "ground_state": {"method": "r²SCAN", "program": "dft", "energy_above_hull_meV_per_atom": 31, "magnetic_order": "none"}, "run_times": {"this_property": ["r²SCAN relaxation in a fixed cell for the elastic constants, 11 runs (10 atoms, 162 k-points): from 12 s to 59 s (both of those: 4 steps) on 4 vCPUs, summing to 5.6 min.", "r²SCAN relaxation in a fixed cell for the elastic constants, 2 runs (10 atoms, 162 k-points): 8 s (4 steps) and 10 s (5 steps) on 16 vCPUs (AMD EPYC).", "Together these used 27 vCPU-minutes."]}}